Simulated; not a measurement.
{"material": "amorphous Si₀.₅Zr₀.₅O₁.₇₁N₀.₁₉ on 4H-SiC", "family": "amorphous insulators on GaN and silicon carbide", "design": {"channel": "4H-SiC", "host": "Zr", "guest": "Si", "share": 0.5, "nitrogen": 0.1}, "what": "one periodic stack of amorphous Si₀.₅Zr₀.₅O₁.₇₁N₀.₁₉ and 4H-SiC(0001), with two interfaces", "formula": "Zr18C120H24N8O72Si138", "method": "Quenched from the melt with the learned potential PET-MAD, and partly relaxed in r²SCAN with the channel's inner planes held. The barriers use this stack's line-up, HSE06 edges for the channel, and dielectric-dependent PBE0 edges for the vibrating glass. The channel is two mirrored halves, whose backs are capped with hydrogen and face each other across a gap.", "check_against_measurements": {"summary": "Barriers for holes were compared with 18 photoemission values from three groups, mostly of simple oxides on GaN. A change of insulator within one group's values was 0.63 eV off, against 1.03 eV for predicting no change, but among the metal oxides alone it was hardly better than predicting no change. Barriers for electrons failed the same check (1.6 eV off, no better than no change), and oxynitrides, the interface's own dipole and the other properties are unchecked.", "properties": {"barrier for holes": {"bar": "missed, with an error in a change of 0.63 eV, where 0.5 was allowed and predicting no change gives 1.03", "least_change_taken_as_resolved": "0.65 eV"}}, "failed": {"barrier for electrons": "an error in a change of 1.63 eV, against a bar of 0.50 and 1.60 for predicting no change"}}, "known_limit": "Against 12 measured cases on GaN and SiC, ten of this method's conduction edges were within about 0.8 eV, as often high as low. MgO's was about 3 eV too low, and that of an oxide of Al and Ti 1.5 eV too high. So a change in the barrier for electrons between insulators was no better than predicting none.", "caveats": ["By our own rule, a cell is partly crystallised if its cations' strongest Bragg peak is over half a perfect crystal's. Glassy ones have 0.15 to 0.4 of it, and some lie between.", "The hybrid's gaps of these glasses can miss those of real films by about 2 eV either way. Silica's is 9.9 eV against a measured 8.9 (Afanas'ev and Stesmans, 2000), and MgO's barriers on GaN are 2.3 eV for holes and 0.1 for electrons, against a measured 1.2 and 2.8 (Supardan and colleagues, 2019)."], "against_photoemission": "This very pair wasn't compared. In the check's SiO₂ on 4H-SiC, the insulator's conduction edge over the channel's valence edge is 0.13 eV above one group's measured value, and the barrier for holes is 0.88 eV above one group's measured value. Nitrogen moves the valence edge, and this design may miss by another amount.", "quench_ps": 13.8, "partly_crystallised": false, "strongest_bragg_peak_of_the_cations": 0.188, "barriers_ev": {"electrons": 1.464, "holes": 1.47}, "r2scan_gap_at_one_k_point_ev": 2.721, "largest_force_left_ev_angstrom": 0.037, "structure_from_learned_potential": {"lattice_angstrom": [[9.228, 5.328, 0.0], [-9.228, 5.328, 0.0], [0.0, 0.0, 45.873]], "sites_fractional": [["Si", 0.0063, 0.5056, 0.5963], ["Si", 0.1664, 0.8385, 0.5969], ["Si", 0.0023, 0.0045, 0.5962], ["Si", 0.1717, 0.3408, 0.5965], ["Si", 0.3371, 0.6724, 0.596], ["Si", 0.3367, 0.1719, 0.5988], ["Si", 0.5072, 0.5055, 0.597], ["Si", 0.6685, 0.8353, 0.5978], ["Si", 0.4987, 0.0026, 0.597], ["Si", 0.6657, 0.3308, 0.6], ["Si", 0.8394, 0.6729, 0.5969], ["Si", 0.8365, 0.1778, 0.5987], ["C", 0.1703, 0.6735, 0.583], ["C", 0.3325, 0.0048, 0.5837], ["C", 0.1702, 0.1727, 0.5845], ["C", 0.3396, 0.5049, 0.5833], ["C", 0.5036, 0.8369, 0.5839], ["C", 0.5026, 0.3369, 0.5846], ["C", 0.671, 0.6704, 0.5832], ["C", 0.8343, 0.0063, 0.5854], ["C", 0.6679, 0.1681, 0.5836], ["C", 0.8356, 0.5019, 0.5852], ["C", 0.0018, 0.8376, 0.5822], ["C", 0.0045, 0.3381, 0.5831], ["Si", 0.1671, 0.6681, 0.5421], ["Si", 0.333, 0.0012, 0.5426], ["Si", 0.1676, 0.1678, 0.5427], ["Si", 0.3346, 0.5006, 0.5422], ["Si", 0.5008, 0.834, 0.5426], ["Si", 0.5006, 0.3336, 0.543], ["Si", 0.6673, 0.667, 0.5423], ["Si", 0.8329, 0.0012, 0.5431], ["Si", 0.667, 0.167, 0.5429], ["Si", 0.8333, 0.4998, 0.5432], ["Si", 0.0001, 0.8337, 0.5419], ["Si", 0.0003, 0.3337, 0.5423], ["C", 0.1667, 0.5, 0.5289], ["C", 0.3333, 0.8333, 0.5289], ["C", 0.1667, 1.0, 0.5289], ["C", 0.3333, 0.3333, 0.5289], ["C", 0.5, 0.6667, 0.5289], ["C", 0.5, 0.1667, 0.5289], ["C", 0.6667, 0.5, 0.5289], ["C", 0.8333, 0.8333, 0.5289], ["C", 0.6667, 1.0, 0.5289], ["C", 0.8333, 0.3333, 0.5289], ["C", 0.0, 0.6667, 0.5289], ["C", 0.0, 0.1667, 0.5289], ["Si", 0.1667, 0.5, 0.4876], ["Si", 0.3333, 0.8333, 0.4876], ["Si", 0.1667, 1.0, 0.4876], ["Si", 0.3333, 0.3333, 0.4876], ["Si", 0.5, 0.6667, 0.4876], ["Si", 0.5, 0.1667, 0.4876], ["Si", 0.6667, 0.5, 0.4876], ["Si", 0.8333, 0.8333, 0.4876], ["Si", 0.6667, 1.0, 0.4876], ["Si", 0.8333, 0.3333, 0.4876], ["Si", 0.0, 0.6667, 0.4876], ["Si", 0.0, 0.1667, 0.4876], ["C", 0.1667, 0.6667, 0.4739], ["C", 0.3333, 0.0, 0.4739], ["C", 0.1667, 0.1667, 0.4739], ["C", 0.3333, 0.5, 0.4739], ["C", 0.5, 0.8333, 0.4739], ["C", 0.5, 0.3333, 0.4739], ["C", 0.6667, 0.6667, 0.4739], ["C", 0.8333, 0.0, 0.4739], ["C", 0.6667, 0.1667, 0.4739], ["C", 0.8333, 0.5, 0.4739], ["C", 0.0, 0.8333, 0.4739], ["C", 0.0, 0.3333, 0.4739], ["Si", 0.1667, 0.6667, 0.4327], ["Si", 0.3333, 0.0, 0.4327], ["Si", 0.1667, 0.1667, 0.4327], ["Si", 0.3333, 0.5, 0.4327], ["Si", 0.5, 0.8333, 0.4327], ["Si", 0.5, 0.3333, 0.4327], ["Si", 0.6667, 0.6667, 0.4327], ["Si", 0.8333, 0.0, 0.4327], ["Si", 0.6667, 0.1667, 0.4327], ["Si", 0.8333, 0.5, 0.4327], ["Si", 0.0, 0.8333, 0.4327], ["Si", 0.0, 0.3333, 0.4327], ["C", 1.0, 0.5, 0.4191], ["C", 0.1667, 0.8333, 0.4191], ["C", 0.0, 0.0, 0.4191], ["C", 0.1667, 0.3333, 0.4191], ["C", 0.3333, 0.6667, 0.4191], ["C", 0.3333, 0.1667, 0.4191], ["C", 0.5, 0.5, 0.4191], ["C", 0.6667, 0.8333, 0.4191], ["C", 0.5, 1.0, 0.4191], ["C", 0.6667, 0.3333, 0.4191], ["C", 0.8333, 0.6667, 0.4191], ["C", 0.8333, 0.1667, 0.4191], ["Si", 1.0, 0.5, 0.3778], ["Si", 0.1667, 0.8333, 0.3778], ["Si", 0.0, 0.0, 0.3778], ["Si", 0.1667, 0.3333, 0.3778], ["Si", 0.3333, 0.6667, 0.3778], ["Si", 0.3333, 0.1667, 0.3778], ["Si", 0.5, 0.5, 0.3778], ["Si", 0.6667, 0.8333, 0.3778], ["Si", 0.5, 1.0, 0.3778], ["Si", 0.6667, 0.3333, 0.3778], ["Si", 0.8333, 0.6667, 0.3778], ["Si", 0.8333, 0.1667, 0.3778], ["C", 0.1667, 0.6667, 0.3641], ["C", 0.3333, 0.0, 0.3641], ["C", 0.1667, 0.1667, 0.3641], ["C", 0.3333, 0.5, 0.3641], ["C", 0.5, 0.8333, 0.3641], ["C", 0.5, 0.3333, 0.3641], ["C", 0.6667, 0.6667, 0.3641], ["C", 0.8333, 0.0, 0.3641], ["C", 0.6667, 0.1667, 0.3641], ["C", 0.8333, 0.5, 0.3641], ["C", 0.0, 0.8333, 0.3641], ["C", 0.0, 0.3333, 0.3641], ["H", 0.1667, 0.6667, 0.3408], ["H", 0.3333, 0.0, 0.3408], ["H", 0.1667, 0.1667, 0.3408], ["H", 0.3333, 0.5, 0.3408], ["H", 0.5, 0.8333, 0.3408], ["H", 0.5, 0.3333, 0.3408], ["H", 0.6667, 0.6667, 0.3408], ["H", 0.8333, 0.0, 0.3408], ["H", 0.6667, 0.1667, 0.3408], ["H", 0.8333, 0.5, 0.3408], ["H", 0.0, 0.8333, 0.3408], ["H", 0.0, 0.3333, 0.3408], ["Si", 0.9956, 0.4981, 0.0018], ["Si", 0.1654, 0.8343, 0.9998], ["Si", 0.9969, 0.9975, 0.001], ["Si", 0.1572, 0.3308, 0.9997], ["Si", 0.3284, 0.6655, 0.0005], ["Si", 0.3345, 0.1728, 0.9962], ["Si", 0.4982, 0.5065, 0.9986], ["Si", 0.6663, 0.8347, 0.9995], ["Si", 0.5021, 0.0026, 0.9982], ["Si", 0.6657, 0.3348, 0.0011], ["Si", 0.8303, 0.6663, 0.0023], ["Si", 0.8316, 0.166, 0.0009], ["C", 0.1645, 0.6674, 0.014], ["C", 0.3341, 0.0043, 0.011], ["C", 0.1659, 0.1667, 0.0119], ["C", 0.328, 0.4982, 0.0129], ["C", 0.4981, 0.8334, 0.0124], ["C", 0.4976, 0.337, 0.0121], ["C", 0.6638, 0.668, 0.0143], ["C", 0.8316, 0.9993, 0.0143], ["C", 0.6646, 0.1669, 0.0139], ["C", 0.8312, 0.5007, 0.0146], ["C", 0.0, 0.833, 0.0145], ["C", 0.9959, 0.3327, 0.0148], ["Si", 0.1665, 0.667, 0.0551], ["Si", 0.3339, 0.0016, 0.0538], ["Si", 0.1671, 0.1668, 0.0542], ["Si", 0.3324, 0.4996, 0.0546], ["Si", 0.5, 0.8336, 0.0545], ["Si", 0.4989, 0.3337, 0.0542], ["Si", 0.6658, 0.6669, 0.0551], ["Si", 0.8328, 0.9995, 0.0551], ["Si", 0.666, 0.1663, 0.0549], ["Si", 0.8329, 0.5, 0.0555], ["Si", 0.0002, 0.8333, 0.0553], ["Si", 0.9994, 0.3331, 0.0554], ["C", 0.1667, 0.5, 0.0685], ["C", 0.3333, 0.8333, 0.0685], ["C", 0.1667, 1.0, 0.0685], ["C", 0.3333, 0.3333, 0.0685], ["C", 0.5, 0.6667, 0.0685], ["C", 0.5, 0.1667, 0.0685], ["C", 0.6667, 0.5, 0.0685], ["C", 0.8333, 0.8333, 0.0685], ["C", 0.6667, 1.0, 0.0685], ["C", 0.8333, 0.3333, 0.0685], ["C", 0.0, 0.6667, 0.0685], ["C", 0.0, 0.1667, 0.0685], ["Si", 0.1667, 0.5, 0.1098], ["Si", 0.3333, 0.8333, 0.1098], ["Si", 0.1667, 1.0, 0.1098], ["Si", 0.3333, 0.3333, 0.1098], ["Si", 0.5, 0.6667, 0.1098], ["Si", 0.5, 0.1667, 0.1098], ["Si", 0.6667, 0.5, 0.1098], ["Si", 0.8333, 0.8333, 0.1098], ["Si", 0.6667, 1.0, 0.1098], ["Si", 0.8333, 0.3333, 0.1098], ["Si", 0.0, 0.6667, 0.1098], ["Si", 0.0, 0.1667, 0.1098], ["C", 0.1667, 0.6667, 0.1235], ["C", 0.3333, 0.0, 0.1235], ["C", 0.1667, 0.1667, 0.1235], ["C", 0.3333, 0.5, 0.1235], ["C", 0.5, 0.8333, 0.1235], ["C", 0.5, 0.3333, 0.1235], ["C", 0.6667, 0.6667, 0.1235], ["C", 0.8333, 0.0, 0.1235], ["C", 0.6667, 0.1667, 0.1235], ["C", 0.8333, 0.5, 0.1235], ["C", 0.0, 0.8333, 0.1235], ["C", 0.0, 0.3333, 0.1235], ["Si", 0.1667, 0.6667, 0.1647], ["Si", 0.3333, 0.0, 0.1647], ["Si", 0.1667, 0.1667, 0.1647], ["Si", 0.3333, 0.5, 0.1647], ["Si", 0.5, 0.8333, 0.1647], ["Si", 0.5, 0.3333, 0.1647], ["Si", 0.6667, 0.6667, 0.1647], ["Si", 0.8333, 0.0, 0.1647], ["Si", 0.6667, 0.1667, 0.1647], ["Si", 0.8333, 0.5, 0.1647], ["Si", 0.0, 0.8333, 0.1647], ["Si", 0.0, 0.3333, 0.1647], ["C", 1.0, 0.5, 0.1783], ["C", 0.1667, 0.8333, 0.1783], ["C", 0.0, 0.0, 0.1783], ["C", 0.1667, 0.3333, 0.1783], ["C", 0.3333, 0.6667, 0.1783], ["C", 0.3333, 0.1667, 0.1783], ["C", 0.5, 0.5, 0.1783], ["C", 0.6667, 0.8333, 0.1783], ["C", 0.5, 1.0, 0.1783], ["C", 0.6667, 0.3333, 0.1783], ["C", 0.8333, 0.6667, 0.1783], ["C", 0.8333, 0.1667, 0.1783], ["Si", 1.0, 0.5, 0.2196], ["Si", 0.1667, 0.8333, 0.2196], ["Si", 0.0, 0.0, 0.2196], ["Si", 0.1667, 0.3333, 0.2196], ["Si", 0.3333, 0.6667, 0.2196], ["Si", 0.3333, 0.1667, 0.2196], ["Si", 0.5, 0.5, 0.2196], ["Si", 0.6667, 0.8333, 0.2196], ["Si", 0.5, 1.0, 0.2196], ["Si", 0.6667, 0.3333, 0.2196], ["Si", 0.8333, 0.6667, 0.2196], ["Si", 0.8333, 0.1667, 0.2196], ["C", 0.1667, 0.6667, 0.2333], ["C", 0.3333, 0.0, 0.2333], ["C", 0.1667, 0.1667, 0.2333], ["C", 0.3333, 0.5, 0.2333], ["C", 0.5, 0.8333, 0.2333], ["C", 0.5, 0.3333, 0.2333], ["C", 0.6667, 0.6667, 0.2333], ["C", 0.8333, 0.0, 0.2333], ["C", 0.6667, 0.1667, 0.2333], ["C", 0.8333, 0.5, 0.2333], ["C", 0.0, 0.8333, 0.2333], ["C", 0.0, 0.3333, 0.2333], ["H", 0.1667, 0.6667, 0.2566], ["H", 0.3333, 0.0, 0.2566], ["H", 0.1667, 0.1667, 0.2566], ["H", 0.3333, 0.5, 0.2566], ["H", 0.5, 0.8333, 0.2566], ["H", 0.5, 0.3333, 0.2566], ["H", 0.6667, 0.6667, 0.2566], ["H", 0.8333, 0.0, 0.2566], ["H", 0.6667, 0.1667, 0.2566], ["H", 0.8333, 0.5, 0.2566], ["H", 0.0, 0.8333, 0.2566], ["H", 0.0, 0.3333, 0.2566], ["Zr", 0.0429, 0.023, 0.8866], ["O", 0.4631, 0.831, 0.7849], ["O", 0.2708, 0.6679, 0.9066], ["O", 0.5306, 0.525, 0.6344], ["Si", 0.1608, 0.1865, 0.816], ["Zr", 0.844, 0.4898, 0.7173], ["N", 0.7418, 0.954, 0.8171], ["O", 0.5216, 0.0062, 0.9625], ["Zr", 0.9919, 0.7776, 0.7879], ["O", 0.0275, 0.8976, 0.6809], ["O", 0.7423, 0.5637, 0.8856], ["O", 0.2842, 0.7383, 0.7321], ["O", 0.1621, 0.1936, 0.6817], ["O", 0.434, 0.5105, 0.7017], ["Si", 0.1631, 0.5263, 0.8862], ["O", 0.0427, 0.5388, 0.8675], ["O", 0.0747, 0.147, 0.7842], ["O", 0.8614, 0.4144, 0.6788], ["O", 0.1388, 0.836, 0.6327], ["Si", 0.5605, 0.4787, 0.888], ["O", 0.9934, 0.4977, 0.9661], ["O", 0.9966, 0.1408, 0.9159], ["N", 0.6768, 0.5308, 0.7335], ["N", 0.818, 0.0574, 0.7494], ["Zr", 0.1333, 0.6544, 0.9408], ["O", 0.4702, 0.4082, 0.8568], ["O", 0.8526, 0.2136, 0.6339], ["Si", 0.6818, 0.6757, 0.6472], ["O", 0.6714, 0.1401, 0.6765], ["Si", 0.3508, 0.2416, 0.9256], ["Zr", 0.9346, 0.498, 0.8298], ["O", 0.828, 0.5665, 0.7847], ["O", 0.8445, 0.3382, 0.7407], ["O", 0.8094, 0.8901, 0.8685], ["O", 0.6075, 0.0783, 0.7313], ["O", 0.7367, 0.2307, 0.9139], ["Si", 0.6048, 0.6109, 0.7135], ["O", 0.9404, 0.6083, 0.9187], ["O", 0.2787, 0.3472, 0.9218], ["O", 0.6975, 0.1763, 0.7848], ["O", 0.1997, 0.5241, 0.6797], ["O", 0.6751, 0.3441, 0.9659], ["Zr", 0.4957, 0.2681, 0.8215], ["Si", 0.1777, 0.5148, 0.6455], ["Si", 0.9678, 0.0454, 0.7578], ["O", 0.9769, 0.9695, 0.9654], ["O", 0.9394, 0.3287, 0.8216], ["Si", 0.3692, 0.4841, 0.8434], ["O", 0.3405, 0.1883, 0.9599], ["O", 0.4771, 0.2848, 0.6852], ["O", 0.066, 0.0507, 0.7292], ["O", 0.499, 0.8433, 0.6828], ["O", 0.1979, 0.9032, 0.7706], ["O", 0.6227, 0.6461, 0.7816], ["Si", 0.0058, 0.8529, 0.6467], ["O", 0.0027, 0.6865, 0.726], ["Zr", 0.7365, 0.3995, 0.9264], ["Zr", 0.6826, 0.0475, 0.9351], ["Zr", 0.3382, 0.8685, 0.81], ["O", 0.8608, 0.814, 0.9184], ["Zr", 0.6554, 0.845, 0.7784], ["O", 0.1016, 0.6947, 0.8118], ["O", 0.9221, 0.832, 0.8221], ["O", 0.0343, 0.5086, 0.6318], ["O", 0.663, 0.8082, 0.6336], ["O", 0.3178, 0.6627, 0.9638], ["O", 0.3159, 0.9782, 0.6939], ["O", 0.024, 0.8208, 0.8789], ["O", 0.3199, 0.655, 0.6315], ["Zr", 0.5775, 0.8426, 0.8632], ["Si", 0.8757, 0.9452, 0.8356], ["O", 0.0784, 0.4175, 0.9146], ["Zr", 0.3524, 0.3381, 0.6682], ["Si", 0.8343, 0.8259, 0.9529], ["Zr", 0.4643, 0.1056, 0.6652], ["O", 0.8289, 0.1568, 0.9658], ["O", 0.342, 0.1829, 0.6348], ["Si", 0.0296, 0.0457, 0.6942], ["O", 0.8254, 0.6784, 0.9663], ["N", 0.0396, 0.1017, 0.8442], ["Si", 0.6661, 0.5279, 0.7713], ["O", 0.2773, 0.1308, 0.8172], ["O", 0.6902, 0.6672, 0.682], ["O", 0.6597, 0.0527, 0.8646], ["N", 0.8451, 0.7001, 0.6349], ["O", 0.497, 0.5344, 0.9634], ["N", 0.5255, 0.3474, 0.9125], ["N", 0.6566, 0.3087, 0.636], ["Zr", 0.3711, 0.673, 0.7039], ["O", 0.1265, 0.3189, 0.9648], ["O", 0.2727, 0.3662, 0.8184], ["Zr", 0.1987, 0.8623, 0.7275], ["Zr", 0.4802, 0.6735, 0.9349], ["O", 0.188, 0.3714, 0.6329], ["Si", 0.11, 0.2963, 0.93], ["Zr", 0.6812, 0.9831, 0.704], ["O", 0.5935, 0.7517, 0.7268], ["Zr", 0.729, 0.1561, 0.827], ["O", 0.0085, 0.9938, 0.6316], ["O", 0.4716, 0.9896, 0.6314], ["O", 0.251, 0.4688, 0.8675], ["O", 0.8888, 0.874, 0.7665], ["O", 0.5255, 0.6035, 0.8977], ["O", 0.712, 0.3535, 0.8366], ["Si", 0.7467, 0.172, 0.7527], ["O", 0.5716, 0.8626, 0.9101], ["O", 0.5482, 0.3719, 0.7847], ["N", 0.68, 0.835, 0.9605], ["O", 0.4914, 0.6453, 0.8374], ["Si", 0.8946, 0.7052, 0.8981], ["O", 0.4922, 0.0813, 0.8205], ["O", 0.163, 0.8217, 0.9638], ["Si", 0.7741, 0.2823, 0.6555], ["O", 0.2438, 0.1075, 0.9042], ["O", 0.8722, 0.0241, 0.6883], ["O", 0.3881, 0.8191, 0.8467]]}, "structure_after_r2scan": {"lattice_angstrom": [[9.228, 5.328, 0.0], [-9.228, 5.328, 0.0], [0.0, 0.0, 45.873]], "sites_fractional": [["Si", 0.0065, 0.5037, 0.5966], ["Si", 0.1666, 0.8359, 0.5966], ["Si", 0.0025, 0.0024, 0.5966], ["Si", 0.1714, 0.3386, 0.5966], ["Si", 0.3367, 0.6702, 0.5962], ["Si", 0.3367, 0.1695, 0.5987], ["Si", 0.5065, 0.5033, 0.5969], ["Si", 0.6683, 0.833, 0.5981], ["Si", 0.4992, 0.0002, 0.5973], ["Si", 0.6663, 0.3293, 0.6003], ["Si", 0.8391, 0.6704, 0.5967], ["Si", 0.8365, 0.1759, 0.599], ["C", 0.1702, 0.6714, 0.5831], ["C", 0.3331, 0.0026, 0.5838], ["C", 0.1698, 0.1706, 0.5847], ["C", 0.3392, 0.5031, 0.5834], ["C", 0.5036, 0.8348, 0.5841], ["C", 0.5028, 0.3352, 0.5847], ["C", 0.6706, 0.6686, 0.5832], ["C", 0.8346, 0.0044, 0.5858], ["C", 0.668, 0.1665, 0.5838], ["C", 0.8359, 0.5002, 0.5853], ["C", 0.0019, 0.8361, 0.5822], ["C", 0.0042, 0.3362, 0.5833], ["Si", 0.1671, 0.6678, 0.5422], ["Si", 0.333, 0.0007, 0.5427], ["Si", 0.1674, 0.1675, 0.5428], ["Si", 0.3346, 0.5003, 0.5423], ["Si", 0.5009, 0.8336, 0.5427], ["Si", 0.5006, 0.3333, 0.5431], ["Si", 0.6672, 0.6667, 0.5423], ["Si", 0.8328, 0.0009, 0.5433], ["Si", 0.667, 0.1666, 0.543], ["Si", 0.8334, 0.4995, 0.5432], ["Si", 0.0002, 0.8334, 0.5419], ["Si", 0.0003, 0.3333, 0.5424], ["C", 0.1667, 0.5, 0.5289], ["C", 0.3333, 0.8333, 0.5289], ["C", 0.1667, 1.0, 0.5289], ["C", 0.3333, 0.3333, 0.5289], ["C", 0.5, 0.6667, 0.5289], ["C", 0.5, 0.1667, 0.5289], ["C", 0.6667, 0.5, 0.5289], ["C", 0.8333, 0.8333, 0.5289], ["C", 0.6667, 1.0, 0.5289], ["C", 0.8333, 0.3333, 0.5289], ["C", 0.0, 0.6667, 0.5289], ["C", 0.0, 0.1667, 0.5289], ["Si", 0.1667, 0.5, 0.4876], ["Si", 0.3333, 0.8333, 0.4876], ["Si", 0.1667, 1.0, 0.4876], ["Si", 0.3333, 0.3333, 0.4876], ["Si", 0.5, 0.6667, 0.4876], ["Si", 0.5, 0.1667, 0.4876], ["Si", 0.6667, 0.5, 0.4876], ["Si", 0.8333, 0.8333, 0.4876], ["Si", 0.6667, 1.0, 0.4876], ["Si", 0.8333, 0.3333, 0.4876], ["Si", 0.0, 0.6667, 0.4876], ["Si", 0.0, 0.1667, 0.4876], ["C", 0.1667, 0.6667, 0.4739], ["C", 0.3333, 0.0, 0.4739], ["C", 0.1667, 0.1667, 0.4739], ["C", 0.3333, 0.5, 0.4739], ["C", 0.5, 0.8333, 0.4739], ["C", 0.5, 0.3333, 0.4739], ["C", 0.6667, 0.6667, 0.4739], ["C", 0.8333, 0.0, 0.4739], ["C", 0.6667, 0.1667, 0.4739], ["C", 0.8333, 0.5, 0.4739], ["C", 0.0, 0.8333, 0.4739], ["C", 0.0, 0.3333, 0.4739], ["Si", 0.1667, 0.6667, 0.4327], ["Si", 0.3333, 0.0, 0.4327], ["Si", 0.1667, 0.1667, 0.4327], ["Si", 0.3333, 0.5, 0.4327], ["Si", 0.5, 0.8333, 0.4327], ["Si", 0.5, 0.3333, 0.4327], ["Si", 0.6667, 0.6667, 0.4327], ["Si", 0.8333, 0.0, 0.4327], ["Si", 0.6667, 0.1667, 0.4327], ["Si", 0.8333, 0.5, 0.4327], ["Si", 0.0, 0.8333, 0.4327], ["Si", 0.0, 0.3333, 0.4327], ["C", 1.0, 0.5, 0.4191], ["C", 0.1667, 0.8333, 0.4191], ["C", 0.0, 0.0, 0.4191], ["C", 0.1667, 0.3333, 0.4191], ["C", 0.3333, 0.6667, 0.4191], ["C", 0.3333, 0.1667, 0.4191], ["C", 0.5, 0.5, 0.4191], ["C", 0.6667, 0.8333, 0.4191], ["C", 0.5, 1.0, 0.4191], ["C", 0.6667, 0.3333, 0.4191], ["C", 0.8333, 0.6667, 0.4191], ["C", 0.8333, 0.1667, 0.4191], ["Si", 1.0, 0.5, 0.3778], ["Si", 0.1667, 0.8333, 0.3778], ["Si", 0.0, 0.0, 0.3778], ["Si", 0.1667, 0.3333, 0.3778], ["Si", 0.3333, 0.6667, 0.3778], ["Si", 0.3333, 0.1667, 0.3778], ["Si", 0.5, 0.5, 0.3778], ["Si", 0.6667, 0.8333, 0.3778], ["Si", 0.5, 1.0, 0.3778], ["Si", 0.6667, 0.3333, 0.3778], ["Si", 0.8333, 0.6667, 0.3778], ["Si", 0.8333, 0.1667, 0.3778], ["C", 0.1667, 0.6667, 0.3641], ["C", 0.3333, 0.0, 0.3641], ["C", 0.1667, 0.1667, 0.3641], ["C", 0.3333, 0.5, 0.3641], ["C", 0.5, 0.8333, 0.3641], ["C", 0.5, 0.3333, 0.3641], ["C", 0.6667, 0.6667, 0.3641], ["C", 0.8333, 0.0, 0.3641], ["C", 0.6667, 0.1667, 0.3641], ["C", 0.8333, 0.5, 0.3641], ["C", 0.0, 0.8333, 0.3641], ["C", 0.0, 0.3333, 0.3641], ["H", 0.1667, 0.6667, 0.3408], ["H", 0.3333, 0.0, 0.3408], ["H", 0.1667, 0.1667, 0.3408], ["H", 0.3333, 0.5, 0.3408], ["H", 0.5, 0.8333, 0.3408], ["H", 0.5, 0.3333, 0.3408], ["H", 0.6667, 0.6667, 0.3408], ["H", 0.8333, 0.0, 0.3408], ["H", 0.6667, 0.1667, 0.3408], ["H", 0.8333, 0.5, 0.3408], ["H", 0.0, 0.8333, 0.3408], ["H", 0.0, 0.3333, 0.3408], ["Si", 0.996, 0.4957, 0.0018], ["Si", 0.1639, 0.8302, 0.9997], ["Si", 0.9954, 0.9941, 0.0009], ["Si", 0.1557, 0.3266, 0.9996], ["Si", 0.3276, 0.6626, 0.0005], ["Si", 0.3327, 0.1684, 0.9966], ["Si", 0.4973, 0.5024, 0.9988], ["Si", 0.6654, 0.831, 0.9995], ["Si", 0.5007, 0.9992, 0.9983], ["Si", 0.6652, 0.3321, 0.0007], ["Si", 0.8296, 0.6634, 0.0024], ["Si", 0.8302, 0.1631, 0.0007], ["C", 0.1643, 0.6649, 0.0143], ["C", 0.3327, 0.0007, 0.0111], ["C", 0.1647, 0.1634, 0.012], ["C", 0.3268, 0.4949, 0.0128], ["C", 0.4973, 0.8305, 0.0125], ["C", 0.4969, 0.3335, 0.0121], ["C", 0.663, 0.6648, 0.0144], ["C", 0.8309, 0.9971, 0.0143], ["C", 0.6636, 0.1645, 0.0138], ["C", 0.8308, 0.4981, 0.0145], ["C", 0.9993, 0.8305, 0.0145], ["C", 0.9952, 0.3298, 0.0147], ["Si", 0.1665, 0.6665, 0.0551], ["Si", 0.3335, 0.0007, 0.0538], ["Si", 0.1667, 0.166, 0.0542], ["Si", 0.3319, 0.4988, 0.0544], ["Si", 0.4999, 0.833, 0.0544], ["Si", 0.4989, 0.3332, 0.0541], ["Si", 0.6656, 0.6664, 0.0551], ["Si", 0.8326, 0.9991, 0.055], ["Si", 0.6658, 0.166, 0.0547], ["Si", 0.8328, 0.4996, 0.0554], ["Si", 0.0003, 0.8329, 0.0552], ["Si", 0.9991, 0.3325, 0.0553], ["C", 0.1667, 0.5, 0.0685], ["C", 0.3333, 0.8333, 0.0685], ["C", 0.1667, 1.0, 0.0685], ["C", 0.3333, 0.3333, 0.0685], ["C", 0.5, 0.6667, 0.0685], ["C", 0.5, 0.1667, 0.0685], ["C", 0.6667, 0.5, 0.0685], ["C", 0.8333, 0.8333, 0.0685], ["C", 0.6667, 1.0, 0.0685], ["C", 0.8333, 0.3333, 0.0685], ["C", 0.0, 0.6667, 0.0685], ["C", 0.0, 0.1667, 0.0685], ["Si", 0.1667, 0.5, 0.1098], ["Si", 0.3333, 0.8333, 0.1098], ["Si", 0.1667, 1.0, 0.1098], ["Si", 0.3333, 0.3333, 0.1098], ["Si", 0.5, 0.6667, 0.1098], ["Si", 0.5, 0.1667, 0.1098], ["Si", 0.6667, 0.5, 0.1098], ["Si", 0.8333, 0.8333, 0.1098], ["Si", 0.6667, 1.0, 0.1098], ["Si", 0.8333, 0.3333, 0.1098], ["Si", 0.0, 0.6667, 0.1098], ["Si", 0.0, 0.1667, 0.1098], ["C", 0.1667, 0.6667, 0.1235], ["C", 0.3333, 0.0, 0.1235], ["C", 0.1667, 0.1667, 0.1235], ["C", 0.3333, 0.5, 0.1235], ["C", 0.5, 0.8333, 0.1235], ["C", 0.5, 0.3333, 0.1235], ["C", 0.6667, 0.6667, 0.1235], ["C", 0.8333, 0.0, 0.1235], ["C", 0.6667, 0.1667, 0.1235], ["C", 0.8333, 0.5, 0.1235], ["C", 0.0, 0.8333, 0.1235], ["C", 0.0, 0.3333, 0.1235], ["Si", 0.1667, 0.6667, 0.1647], ["Si", 0.3333, 0.0, 0.1647], ["Si", 0.1667, 0.1667, 0.1647], ["Si", 0.3333, 0.5, 0.1647], ["Si", 0.5, 0.8333, 0.1647], ["Si", 0.5, 0.3333, 0.1647], ["Si", 0.6667, 0.6667, 0.1647], ["Si", 0.8333, 0.0, 0.1647], ["Si", 0.6667, 0.1667, 0.1647], ["Si", 0.8333, 0.5, 0.1647], ["Si", 0.0, 0.8333, 0.1647], ["Si", 0.0, 0.3333, 0.1647], ["C", 1.0, 0.5, 0.1783], ["C", 0.1667, 0.8333, 0.1783], ["C", 0.0, 0.0, 0.1783], ["C", 0.1667, 0.3333, 0.1783], ["C", 0.3333, 0.6667, 0.1783], ["C", 0.3333, 0.1667, 0.1783], ["C", 0.5, 0.5, 0.1783], ["C", 0.6667, 0.8333, 0.1783], ["C", 0.5, 1.0, 0.1783], ["C", 0.6667, 0.3333, 0.1783], ["C", 0.8333, 0.6667, 0.1783], ["C", 0.8333, 0.1667, 0.1783], ["Si", 1.0, 0.5, 0.2196], ["Si", 0.1667, 0.8333, 0.2196], ["Si", 0.0, 0.0, 0.2196], ["Si", 0.1667, 0.3333, 0.2196], ["Si", 0.3333, 0.6667, 0.2196], ["Si", 0.3333, 0.1667, 0.2196], ["Si", 0.5, 0.5, 0.2196], ["Si", 0.6667, 0.8333, 0.2196], ["Si", 0.5, 1.0, 0.2196], ["Si", 0.6667, 0.3333, 0.2196], ["Si", 0.8333, 0.6667, 0.2196], ["Si", 0.8333, 0.1667, 0.2196], ["C", 0.1667, 0.6667, 0.2333], ["C", 0.3333, 0.0, 0.2333], ["C", 0.1667, 0.1667, 0.2333], ["C", 0.3333, 0.5, 0.2333], ["C", 0.5, 0.8333, 0.2333], ["C", 0.5, 0.3333, 0.2333], ["C", 0.6667, 0.6667, 0.2333], ["C", 0.8333, 0.0, 0.2333], ["C", 0.6667, 0.1667, 0.2333], ["C", 0.8333, 0.5, 0.2333], ["C", 0.0, 0.8333, 0.2333], ["C", 0.0, 0.3333, 0.2333], ["H", 0.1667, 0.6667, 0.2566], ["H", 0.3333, 0.0, 0.2566], ["H", 0.1667, 0.1667, 0.2566], ["H", 0.3333, 0.5, 0.2566], ["H", 0.5, 0.8333, 0.2566], ["H", 0.5, 0.3333, 0.2566], ["H", 0.6667, 0.6667, 0.2566], ["H", 0.8333, 0.0, 0.2566], ["H", 0.6667, 0.1667, 0.2566], ["H", 0.8333, 0.5, 0.2566], ["H", 0.0, 0.8333, 0.2566], ["H", 0.0, 0.3333, 0.2566], ["Zr", 0.0371, 0.0056, 0.8868], ["O", 0.4636, 0.81, 0.7842], ["O", 0.2684, 0.6518, 0.9065], ["O", 0.53, 0.5208, 0.6345], ["Si", 0.1586, 0.165, 0.8164], ["Zr", 0.849, 0.483, 0.7193], ["N", 0.7484, 0.9366, 0.8149], ["O", 0.5182, 0.9993, 0.9626], ["Zr", 0.9898, 0.7487, 0.7847], ["O", 0.0288, 0.8849, 0.681], ["O", 0.7337, 0.5473, 0.8862], ["O", 0.2803, 0.7313, 0.7315], ["O", 0.1625, 0.1825, 0.6825], ["O", 0.4323, 0.5, 0.7012], ["Si", 0.1598, 0.5102, 0.8861], ["O", 0.0412, 0.5261, 0.8674], ["O", 0.0759, 0.1233, 0.7843], ["O", 0.8626, 0.4127, 0.6799], ["O", 0.1391, 0.8304, 0.6325], ["Si", 0.5509, 0.462, 0.8879], ["O", 0.9986, 0.4952, 0.9663], ["O", 0.9894, 0.1265, 0.9158], ["N", 0.6733, 0.5143, 0.7328], ["N", 0.8222, 0.0441, 0.7492], ["Zr", 0.1313, 0.6483, 0.9402], ["O", 0.4637, 0.3887, 0.8568], ["O", 0.8512, 0.2109, 0.6344], ["Si", 0.6807, 0.6708, 0.6471], ["O", 0.6725, 0.1395, 0.6774], ["Si", 0.3431, 0.2259, 0.9259], ["Zr", 0.9328, 0.475, 0.8294], ["O", 0.8206, 0.537, 0.7831], ["O", 0.8494, 0.3245, 0.7399], ["O", 0.7999, 0.857, 0.8664], ["O", 0.61, 0.0647, 0.7324], ["O", 0.7268, 0.2143, 0.9133], ["Si", 0.6025, 0.5975, 0.713], ["O", 0.9321, 0.5946, 0.9191], ["O", 0.2713, 0.3313, 0.9219], ["O", 0.7084, 0.1727, 0.7851], ["O", 0.2003, 0.5204, 0.68], ["O", 0.6757, 0.3401, 0.9655], ["Zr", 0.5007, 0.2443, 0.8208], ["Si", 0.1784, 0.512, 0.6457], ["Si", 0.9675, 0.0251, 0.7578], ["O", 0.9735, 0.9635, 0.9654], ["O", 0.9416, 0.305, 0.8239], ["Si", 0.3618, 0.4623, 0.8432], ["O", 0.3363, 0.1787, 0.9604], ["O", 0.4754, 0.2792, 0.6852], ["O", 0.0676, 0.0299, 0.7293], ["O", 0.5008, 0.8355, 0.6834], ["O", 0.2028, 0.8909, 0.7716], ["O", 0.6209, 0.6242, 0.7819], ["Si", 0.0052, 0.8454, 0.6463], ["O", 0.0006, 0.6822, 0.7328], ["Zr", 0.7294, 0.385, 0.9254], ["Zr", 0.6777, 0.0353, 0.9354], ["Zr", 0.3371, 0.8444, 0.8094], ["O", 0.8553, 0.8028, 0.9182], ["Zr", 0.6553, 0.823, 0.7769], ["O", 0.0984, 0.6673, 0.8095], ["O", 0.9223, 0.8039, 0.8201], ["O", 0.0347, 0.5059, 0.6323], ["O", 0.6624, 0.8041, 0.6339], ["O", 0.3171, 0.6593, 0.9638], ["O", 0.3213, 0.9761, 0.6947], ["O", 0.02, 0.8045, 0.8796], ["O", 0.3196, 0.6519, 0.6317], ["Zr", 0.5712, 0.8166, 0.864], ["Si", 0.8736, 0.9145, 0.834], ["O", 0.0722, 0.4036, 0.9145], ["Zr", 0.3502, 0.3308, 0.668], ["Si", 0.8314, 0.82, 0.9527], ["Zr", 0.4633, 0.1017, 0.6649], ["O", 0.8245, 0.1517, 0.9655], ["O", 0.3417, 0.1774, 0.6348], ["Si", 0.0311, 0.0327, 0.6944], ["O", 0.8247, 0.675, 0.9665], ["N", 0.0346, 0.0733, 0.8439], ["Si", 0.6595, 0.504, 0.7708], ["O", 0.2822, 0.1192, 0.8187], ["O", 0.6891, 0.6616, 0.682], ["O", 0.6591, 0.027, 0.864], ["N", 0.8437, 0.6958, 0.6348], ["O", 0.4952, 0.527, 0.9636], ["N", 0.5171, 0.3317, 0.9126], ["N", 0.6578, 0.308, 0.6365], ["Zr", 0.3722, 0.6657, 0.7046], ["O", 0.1214, 0.3081, 0.9648], ["O", 0.259, 0.3454, 0.8188], ["Zr", 0.2007, 0.8606, 0.7282], ["Zr", 0.4748, 0.6615, 0.9351], ["O", 0.1878, 0.3679, 0.6332], ["Si", 0.103, 0.2821, 0.93], ["Zr", 0.6838, 0.9797, 0.7031], ["O", 0.5912, 0.7358, 0.7276], ["Zr", 0.7339, 0.1296, 0.8264], ["O", 0.01, 0.9887, 0.6321], ["O", 0.475, 0.9856, 0.6318], ["O", 0.2466, 0.4494, 0.8681], ["O", 0.8856, 0.8532, 0.7658], ["O", 0.5196, 0.5897, 0.8976], ["O", 0.7134, 0.3353, 0.837], ["Si", 0.7527, 0.1593, 0.753], ["O", 0.5676, 0.8479, 0.9104], ["O", 0.5409, 0.3477, 0.7838], ["N", 0.6778, 0.8289, 0.9607], ["O", 0.4848, 0.6232, 0.8372], ["Si", 0.8863, 0.6902, 0.8981], ["O", 0.4952, 0.0576, 0.8194], ["O", 0.1598, 0.8133, 0.9638], ["Si", 0.7749, 0.2817, 0.6559], ["O", 0.2353, 0.0882, 0.9053], ["O", 0.8742, 0.0122, 0.6885], ["O", 0.3851, 0.7976, 0.8467]]}, "definitions": "The barrier for holes is the channel's valence edge less the insulator's, and that for electrons is the insulator's conduction edge less the channel's. By our own rule, the glass's valence edge passes over one filled level for every 20 anions, which in oxides usually puts it 0.2 to 0.7 eV under the highest, and with nitrogen can put it further. Its conduction edge passes over up to as many empty levels that are spread over fewer than ten atoms.", "run_times": ["r²SCAN and HSE06 on the channel's crystal (8 atoms): 8 s on 16 vCPUs (Intel Xeon).", "melt, quench and vibrations of the glass with PET-MAD, 6 runs (110 atoms): 989 to 2,189 s each on 4 vCPUs (AMD EPYC, Intel Xeon).", "r²SCAN relaxation of the glass in the DFT code, 6 runs (110 atoms): 156 to 483 s each on 16 vCPUs (AMD EPYC).", "levels of the glass in the DFT code, once with HSE06 and twice with dielectric-dependent PBE0, 6 runs (110 atoms): 229 to 581 s each on 16 vCPUs (AMD EPYC, Intel Xeon).", "melt and quench of the insulator on the channel with PET-MAD, 10 runs (284 atoms): 714 to 1,800 s each on 16 vCPUs (AMD EPYC, Intel Xeon).", "r²SCAN relaxation of the stack in the DFT code, 10 runs (380 atoms): 240 to 315 s each on 16 vCPUs (AMD EPYC)."]}